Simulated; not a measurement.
{"material": "amorphous Si₆₉Zr₁₈Al₁₃ oxynitride with 58% N", "nominal_atomic_percent": {"Al": 5.2, "N": 34.8, "O": 25.2, "Si": 27.6, "Zr": 7.2}, "how_its_cells_were_made": "The learned potential PET-MAD-S 1.6 cooled 6 melts of about 98 atoms (starting temperature 3700 to 4300 K) at 82 to 95 K/ps, with its pressure corrected to DFT's, to 45% of their starting temperature, and then to 300 K in a few ps. VASP, in r²SCAN+rVV10 without spin, then relaxed each glass's atoms and volume at 0 K. Springs kept the hot anions from pairing. So fast a quench leaves more disorder than a real glass has, and the composition may really crystallise or unmix.", "cells": 6, "density": {"method": "The volume that VASP's r²SCAN+rVV10 gave after the learned potential's quench.", "known_error": "It was 4% from the measured density (root mean square) in 45 oxide glasses and dense films.", "g_per_cm3": 3.4}, "thermal_conductivity": {"method": "Calculated by the harmonic theory of Allen and Feldman, in r²SCAN+rVV10 without spin, by our plane-wave PAW DFT code. That relaxed each cell's atoms again at its volume, to 0.003 eV/Å, and found its force constants by perturbation theory, at 500 eV and Γ. They were interpolated to 4×4×4 wavevectors, with the long-ranged forces of the Born charges. A mode's diffusivity sums its couplings to the others by the heat flux, and we gave that sum's delta function a Gaussian's standard deviation of 1.6 to 1.7 meV, which is four spacings of the lower half of the modes. The modes have Bose–Einstein statistics, and the structure is frozen at every temperature. Anharmonicity, the long free paths of sound waves, any electrons' heat and a film's interfaces are left out.", "known_error": "It usually reads low, and it failed its check on films. For about 55 bulk oxide glasses at room temperature, it gave a median 0.8 of the measured value, and 0.65 to 1.1 for eight in ten. About a quarter of those were measured as diffusivities, which we multiplied by our own heat capacities. For 19 oxide and nitride films the median was 0.8 too, but that range was 0.5 to 1.6, and it predicted the changes between one laboratory's films no better than assuming none. In–Zn and In–Ga–Zn oxides read 0.45 to 0.75, and no oxide of Hf or Zr could be checked. Other temperatures are nearly unchecked, and the cold values can be much lower still, as Si₃N₄'s was at 100 K.", "numerical_tests": "In tests on three to fourteen oxide cells each, other k-points, a higher cutoff or HSE06 moved the value at 300 K by under 2%. Twice the atoms moved Al₂O₃'s by 2%, and SiO₂'s by −1 ± 8%. VASP's force constants, with our own sum, agreed within 3% in two cells.", "cautions": ["Some of these results are doubtful; see the notes after them."], "at_300_k_w_per_m_k": 1.01, "its_standard_error_over_the_cells": 0.02, "by_cell_at_300_k_w_per_m_k": {"1": 1.03, "2": 1.07, "3": 0.99, "4": 1.02, "5": 0.961, "6": 0.976}, "thermal_diffusivity_at_300_k_mm2_per_s": 0.483, "by_temperature_w_per_m_k": {"100 K": 0.409, "150 K": 0.624, "200 K": 0.789, "250 K": 0.913, "300 K": 1.01, "400 K": 1.13, "500 K": 1.21, "600 K": 1.26}, "notes_on_the_results": {"cautions": ["In cell 3, halving or doubling the Gaussian changes the value at 100 K by 10%."]}}, "minimum_thermal_conductivity": {"method": "Cahill and Pohl's formula, for comparison, with the speeds of sound from Voigt's averages of VASP's r²SCAN+rVV10 elastic constants. For those a learned potential proposed how the ions follow a strain.", "known_error": "For about 75 oxides and nitrides, the value at 300 K was a median 1.0 times the measured one, and 0.7 to 1.6 for eight in ten. Such cells' Young's moduli average about a fifth under the measured ones, so the speeds are probably a tenth low.", "longitudinal_and_transverse_speeds_km_per_s": [7.91, 4.4], "at_300_k_w_per_m_k": 1.4, "at_high_temperature_w_per_m_k": 1.8}, "thermodynamics": {"method": "Our harmonic sums over the same r²SCAN+rVV10 modes of our DFT code, at constant volume.", "known_error": "They weren't checked against measurements. They leave out anharmonicity, expansion, the glass transition and the configurational entropy.", "heat_capacity_j_per_g_k": {"100 K": 0.184, "150 K": 0.315, "200 K": 0.431, "250 K": 0.53, "300 K": 0.612, "400 K": 0.732, "500 K": 0.81, "600 K": 0.861}, "vibrational_entropy_at_300_k_j_per_k_and_mole_of_atoms": 12.7, "zero_point_energy_mev_per_atom": 100.0}, "vibrations": {"method": "Our sums over the same harmonic r²SCAN+rVV10 modes and Allen–Feldman diffusivities of our DFT code, with the cells pooled. A participation ratio is 1 where all atoms share a mode's energy equally.", "known_error": "They weren't checked against measurements. In four cells of various glasses, VASP's wavenumbers agreed within about 5 cm⁻¹ (root mean square). So small a cell describes the lowest band poorly, and overstates a localised mode's participation ratio.", "columns": ["per cent of the modes", "their mean diffusivity in mm²/s", "per cent of the conductivity at 300 K", "their mean participation ratio at Γ", "per cent of the infrared intensity at Γ, by the Born charges of every cell"], "by_wavenumber_per_cm": {"0 to 100": [2.9, 1.079, 10.7, 0.16, 0.3], "100 to 200": [10.9, 0.632, 22.5, 0.32, 1.5], "200 to 300": [12.6, 0.554, 21.3, 0.43, 2.6], "300 to 400": [13.3, 0.502, 18.2, 0.47, 4.7], "400 to 500": [11.7, 0.398, 11.0, 0.45, 8.4], "500 to 600": [9.5, 0.356, 6.7, 0.38, 9.4], "600 to 700": [8.1, 0.269, 3.6, 0.32, 9.0], "700 to 800": [7.8, 0.219, 2.2, 0.25, 15.4], "800 to 900": [7.2, 0.202, 1.4, 0.2, 16.4], "900 to 1000": [7.1, 0.226, 1.2, 0.18, 17.3], "1000 to 1100": [5.5, 0.247, 0.8, 0.15, 9.5], "1100 to 1200": [3.0, 0.187, 0.3, 0.07, 4.8], "1200 to 1300": [0.3, 0.107, 0.0, 0.04, 0.3], "1300 to 1400": [0.1, 0.037, 0.0, 0.02, 0.4]}}, "dielectric_response": {"method": "Perturbation theory in r²SCAN+rVV10 by our DFT code, on a shifted 2×2×2 mesh, with the ions' part from the harmonic modes at Γ. One soft mode can dominate that part in a cell, so these are medians over every cell.", "known_error": "These weren't themselves checked against measurements. In 356 oxide cells both constants were a median 2% above those of a method in VASP, whose static constant erred by about 25% against measured oxides. That one was 1.6 to 1.8 times too high for five of nine films with much La or Zr, and only 0.4 to 0.6 of the four highest measured constants, those of Nb₂O₅, SrTa₂O₆, LaLuO₃ and a bismuth borate.", "electronic_dielectric_constant": 3.88, "static_dielectric_constant": 9.78, "mean_born_charges_e": {"Al": 2.79, "N": -2.46, "O": -2.07, "Si": 3.32, "Zr": 4.48}}, "run_times": ["r²SCAN+rVV10 relaxation, perturbation theory with a field and Allen–Feldman sums in our DFT code, 6 runs (95 to 100 atoms): 386 to 448 s each on 16 vCPUs (AMD EPYC)."]}